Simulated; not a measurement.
{"series": "Ga on Zn in ZnO", "what_changes": "the dopant's concentration, and with it the shape of its ordered array", "about": "These values are gathered from the members' own records, and the series may have further members that aren't given here. A pair of members is compared in the methods that have both. The methods disagree on it if two put it in opposite orders, each by more than any stated margin, and it's otherwise too close to tell if one is within that margin. Signs are counted likewise. A percentage is null where the mean size is within the margin. Agreement between methods doesn't show that they're right.", "quantities": [{"quantity": "free electrons for each dopant, with holes negative", "methods_and_checks": ["Plane-wave PAW calculations in VASP 6.6.1 (our patched build) of ordered supercells with the undoped lattice, on r²SCAN's structures (with rVV10 in a layered host), with no spin–orbit coupling. Our own script unfolds their bands onto the host's."], "members": [{"member": "1.39% of the Zn sites (5.9×10²⁰ cm⁻³)", "r²SCAN": 1.0, "TASK": 1.0, "LAK": 1.0}, {"member": "2.08% of the Zn sites (8.8×10²⁰ cm⁻³)", "HSE06": 1.0, "r²SCAN": 1.0, "TASK": 1.0, "LAK": 1.0}, {"member": "2.78% of the Zn sites (1.2×10²¹ cm⁻³)", "HSE06": 1.0, "r²SCAN": 1.0, "TASK": 1.0, "LAK": 1.0}, {"member": "6.25% of the Zn sites (2.6×10²¹ cm⁻³)", "HSE06": 1.0, "r²SCAN": 1.0, "TASK": 1.0, "LAK": 1.0}], "agreement": {"margin": 0.15, "all methods": {"on_each_member's_sign": {"agree": 4, "disagree": 0}, "on_each_pair's_order": {"agree": 0, "disagree": 0, "too_close_to_tell": 6}}, "TASK against r²SCAN": {"on_each_member's_sign": {"agree": 4, "disagree": 0}, "on_each_pair's_order": {"agree": 0, "disagree": 0, "too_close_to_tell": 6}, "mean_difference": 0.0, "mean_absolute_difference_as_percent_of_the_mean_size": 0.0, "mean_absolute_difference_in_changes_between_members_as_percent_of_their_mean_size": null}, "LAK against r²SCAN": {"on_each_member's_sign": {"agree": 4, "disagree": 0}, "on_each_pair's_order": {"agree": 0, "disagree": 0, "too_close_to_tell": 6}, "mean_difference": 0.0, "mean_absolute_difference_as_percent_of_the_mean_size": 0.0, "mean_absolute_difference_in_changes_between_members_as_percent_of_their_mean_size": null}, "HSE06 against r²SCAN": {"on_each_member's_sign": {"agree": 3, "disagree": 0}, "on_each_pair's_order": {"agree": 0, "disagree": 0, "too_close_to_tell": 3}, "mean_difference": 0.0, "mean_absolute_difference_as_percent_of_the_mean_size": 0.0, "mean_absolute_difference_in_changes_between_members_as_percent_of_their_mean_size": null}}}, {"quantity": "the change in the gap between the host's band edges, at the undoped lattice, in eV", "methods_and_checks": ["Plane-wave PAW calculations in VASP 6.6.1 (our patched build) of ordered supercells with the undoped lattice, on r²SCAN's structures (with rVV10 in a layered host), with no spin–orbit coupling. Our own script unfolds their bands onto the host's. None of these functionals has the carriers' dynamical screening, which narrows a real doped crystal's gap, and only the hybrid has part of their exchange. The gap's narrowing by carriers missed our check: for Si in β-Ga₂O₃ and Zn in GaAs, HSE06 gave only about 12% of that inferred from measurements, and the meta-GGAs about 5%. For 11 isovalent dopants in tetrahedral hosts and In₂O₃, HSE06's change of gap, with the lattice free, always had the measured sign, and a median error of 0.02 eV, or 18% (15 to 34% in the meta-GGAs). It missed our check on the differences between one host's dopants. The array's shape matters. For 147 dopants in two shapes of cell, scaled to one concentration, r²SCAN's change of gap differed by a median of 0.012 eV (28% of it), and for one in ten by over 0.04 eV, or more than its own size. The edges are the host's own, at Γ and at Γ, and each is the mean of any states that the dopant splits, at one k-point of the cell. Its own states, a split-off one or another valley may lie further into the gap."], "members": [{"member": "1.39% of the Zn sites (5.9×10²⁰ cm⁻³)", "r²SCAN": -0.027, "TASK": -0.048, "LAK": -0.022}, {"member": "2.08% of the Zn sites (8.8×10²⁰ cm⁻³)", "HSE06": -0.129, "r²SCAN": -0.043, "TASK": -0.073, "LAK": -0.036}, {"member": "2.78% of the Zn sites (1.2×10²¹ cm⁻³)", "HSE06": -0.174, "r²SCAN": -0.065, "TASK": -0.108, "LAK": -0.057}, {"member": "6.25% of the Zn sites (2.6×10²¹ cm⁻³)", "HSE06": -0.404, "r²SCAN": -0.187, "TASK": -0.273, "LAK": -0.172}], "agreement": {"margin": 0.01, "all methods": {"on_each_member's_sign": {"agree": 4, "disagree": 0}, "on_each_pair's_order": {"agree": 6, "disagree": 0}}, "TASK against r²SCAN": {"on_each_member's_sign": {"agree": 4, "disagree": 0}, "on_each_pair's_order": {"agree": 6, "disagree": 0}, "mean_difference": -0.045, "mean_absolute_difference_as_percent_of_the_mean_size": 55.9, "mean_absolute_difference_in_changes_between_members_as_percent_of_their_mean_size": 41.4}, "LAK against r²SCAN": {"on_each_member's_sign": {"agree": 4, "disagree": 0}, "on_each_pair's_order": {"agree": 6, "disagree": 0}, "mean_difference": 0.00875, "mean_absolute_difference_as_percent_of_the_mean_size": 10.9, "mean_absolute_difference_in_changes_between_members_as_percent_of_their_mean_size": 6.2}, "HSE06 against r²SCAN": {"on_each_member's_sign": {"agree": 3, "disagree": 0}, "on_each_pair's_order": {"agree": 3, "disagree": 0}, "mean_difference": -0.137, "mean_absolute_difference_as_percent_of_the_mean_size": 139.7, "mean_absolute_difference_in_changes_between_members_as_percent_of_their_mean_size": 91.0}}}, {"quantity": "the change in the gap once the lattice is free, in eV", "methods_and_checks": ["Plane-wave PAW calculations in VASP 6.6.1 (our patched build) of ordered supercells with the undoped lattice, on r²SCAN's structures (with rVV10 in a layered host), with no spin–orbit coupling. Our own script unfolds their bands onto the host's. None of these functionals has the carriers' dynamical screening, which narrows a real doped crystal's gap, and only the hybrid has part of their exchange. The gap's narrowing by carriers missed our check: for Si in β-Ga₂O₃ and Zn in GaAs, HSE06 gave only about 12% of that inferred from measurements, and the meta-GGAs about 5%. For 11 isovalent dopants in tetrahedral hosts and In₂O₃, HSE06's change of gap, with the lattice free, always had the measured sign, and a median error of 0.02 eV, or 18% (15 to 34% in the meta-GGAs). It missed our check on the differences between one host's dopants. The array's shape matters. For 147 dopants in two shapes of cell, scaled to one concentration, r²SCAN's change of gap differed by a median of 0.012 eV (28% of it), and for one in ten by over 0.04 eV, or more than its own size. The edges are the host's own, at Γ and at Γ, and each is the mean of any states that the dopant splits, at one k-point of the cell. Its own states, a split-off one or another valley may lie further into the gap. To that is added the undoped host's change of gap, in r²SCAN, under the strain that would free the doped cell."], "members": [{"member": "1.39% of the Zn sites (5.9×10²⁰ cm⁻³)", "r²SCAN": -0.03, "TASK": -0.051, "LAK": -0.026}, {"member": "2.08% of the Zn sites (8.8×10²⁰ cm⁻³)", "HSE06": -0.134, "r²SCAN": -0.048, "TASK": -0.078, "LAK": -0.041}, {"member": "2.78% of the Zn sites (1.2×10²¹ cm⁻³)", "HSE06": -0.18, "r²SCAN": -0.071, "TASK": -0.114, "LAK": -0.063}, {"member": "6.25% of the Zn sites (2.6×10²¹ cm⁻³)", "HSE06": -0.419, "r²SCAN": -0.201, "TASK": -0.287, "LAK": -0.186}], "agreement": {"margin": 0.01, "all methods": {"on_each_member's_sign": {"agree": 4, "disagree": 0}, "on_each_pair's_order": {"agree": 6, "disagree": 0}}, "TASK against r²SCAN": {"on_each_member's_sign": {"agree": 4, "disagree": 0}, "on_each_pair's_order": {"agree": 6, "disagree": 0}, "mean_difference": -0.045, "mean_absolute_difference_as_percent_of_the_mean_size": 51.4, "mean_absolute_difference_in_changes_between_members_as_percent_of_their_mean_size": 38.8}, "LAK against r²SCAN": {"on_each_member's_sign": {"agree": 4, "disagree": 0}, "on_each_pair's_order": {"agree": 6, "disagree": 0}, "mean_difference": 0.0085, "mean_absolute_difference_as_percent_of_the_mean_size": 9.7, "mean_absolute_difference_in_changes_between_members_as_percent_of_their_mean_size": 6.3}, "HSE06 against r²SCAN": {"on_each_member's_sign": {"agree": 3, "disagree": 0}, "on_each_pair's_order": {"agree": 3, "disagree": 0}, "mean_difference": -0.138, "mean_absolute_difference_as_percent_of_the_mean_size": 129.1, "mean_absolute_difference_in_changes_between_members_as_percent_of_their_mean_size": 86.3}}}, {"quantity": "the Fermi level's depth into the conduction band, in eV", "methods_and_checks": ["Plane-wave PAW calculations in VASP 6.6.1 (our patched build) of ordered supercells with the undoped lattice, on r²SCAN's structures (with rVV10 in a layered host), with no spin–orbit coupling. Our own script unfolds their bands onto the host's. The rise of the absorption edge, or of the Fermi level over the valence edge, missed our check: for 10 donors in oxides and GaN, HSE06's was always above the measured one, by a median of 0.24 eV, or 82%, and the meta-GGAs' by 0.23 to 0.29 eV. It had the right order in 39 of the 41 pairs of one lab's samples that differ by over 0.05 eV. Between two shapes of cell, for 120 donors and acceptors in r²SCAN, the dopant's effect on the Fermi level differed by a median of 0.006 eV (2% of its depth), and for one in ten by over 0.04 eV (9%). Its effect on the mass differed by under 4% of the mass for nine in ten."], "members": [{"member": "1.39% of the Zn sites (5.9×10²⁰ cm⁻³)", "r²SCAN": 0.868, "TASK": 0.789, "LAK": 0.833}, {"member": "2.08% of the Zn sites (8.8×10²⁰ cm⁻³)", "HSE06": 1.034, "r²SCAN": 1.061, "TASK": 0.982, "LAK": 1.023}, {"member": "2.78% of the Zn sites (1.2×10²¹ cm⁻³)", "HSE06": 1.209, "r²SCAN": 1.218, "TASK": 1.143, "LAK": 1.181}, {"member": "6.25% of the Zn sites (2.6×10²¹ cm⁻³)", "HSE06": 1.841, "r²SCAN": 1.773, "TASK": 1.724, "LAK": 1.736}], "agreement": {"margin": 0.03, "all methods": {"on_each_member's_sign": {"agree": 4, "disagree": 0}, "on_each_pair's_order": {"agree": 6, "disagree": 0}}, "TASK against r²SCAN": {"on_each_member's_sign": {"agree": 4, "disagree": 0}, "on_each_pair's_order": {"agree": 6, "disagree": 0}, "mean_difference": -0.0705, "mean_absolute_difference_as_percent_of_the_mean_size": 5.7, "mean_absolute_difference_in_changes_between_members_as_percent_of_their_mean_size": 3.3}, "LAK against r²SCAN": {"on_each_member's_sign": {"agree": 4, "disagree": 0}, "on_each_pair's_order": {"agree": 6, "disagree": 0}, "mean_difference": -0.0367, "mean_absolute_difference_as_percent_of_the_mean_size": 3.0, "mean_absolute_difference_in_changes_between_members_as_percent_of_their_mean_size": 0.3}, "HSE06 against r²SCAN": {"on_each_member's_sign": {"agree": 3, "disagree": 0}, "on_each_pair's_order": {"agree": 3, "disagree": 0}, "mean_difference": 0.0107, "mean_absolute_difference_as_percent_of_the_mean_size": 2.6, "mean_absolute_difference_in_changes_between_members_as_percent_of_their_mean_size": 13.3}}}, {"quantity": "the electrons' optical mass, in free electron masses", "methods_and_checks": ["Plane-wave PAW calculations in VASP 6.6.1 (our patched build) of ordered supercells with the undoped lattice, on r²SCAN's structures (with rVV10 in a layered host), with no spin–orbit coupling. Our own script unfolds their bands onto the host's. The masses missed our check against measured plasma energies: for 10 pairs of host and dopant, HSE06's median error was 32%, and the meta-GGAs' 19 to 34%. In HSE06, Mo in In₂O₃ got no mass, and counts as a miss. P in Ge was within 1%, Sn in In₂O₃ about 10% too light, C in GaAs 45% too heavy, and Nb in SrTiO₃ 65% too light. Two labs' masses for Al in ZnO themselves differ by a factor of 1.8. Between two shapes of cell, for 120 donors and acceptors in r²SCAN, the dopant's effect on the Fermi level differed by a median of 0.006 eV (2% of its depth), and for one in ten by over 0.04 eV (9%). Its effect on the mass differed by under 4% of the mass for nine in ten."], "members": [{"member": "1.39% of the Zn sites (5.9×10²⁰ cm⁻³)", "r²SCAN": 0.395, "TASK": 0.397, "LAK": 0.398}, {"member": "2.08% of the Zn sites (8.8×10²⁰ cm⁻³)", "HSE06": 0.411, "r²SCAN": 0.436, "TASK": 0.431, "LAK": 0.437}, {"member": "2.78% of the Zn sites (1.2×10²¹ cm⁻³)", "HSE06": 0.436, "r²SCAN": 0.469, "TASK": 0.459, "LAK": 0.469}, {"member": "6.25% of the Zn sites (2.6×10²¹ cm⁻³)", "HSE06": 0.528, "r²SCAN": 0.582, "TASK": 0.555, "LAK": 0.577}], "agreement": {"margin": 0.04, "all methods": {"on_each_member's_sign": {"agree": 4, "disagree": 0}, "on_each_pair's_order": {"agree": 4, "disagree": 0, "too_close_to_tell": 2}}, "TASK against r²SCAN": {"on_each_member's_sign": {"agree": 4, "disagree": 0}, "on_each_pair's_order": {"agree": 4, "disagree": 0, "too_close_to_tell": 2}, "mean_difference": -0.01, "mean_absolute_difference_as_percent_of_the_mean_size": 2.3, "mean_absolute_difference_in_changes_between_members_as_percent_of_their_mean_size": 15.5}, "LAK against r²SCAN": {"on_each_member's_sign": {"agree": 4, "disagree": 0}, "on_each_pair's_order": {"agree": 4, "disagree": 0, "too_close_to_tell": 2}, "mean_difference": -0.00025, "mean_absolute_difference_as_percent_of_the_mean_size": 0.5, "mean_absolute_difference_in_changes_between_members_as_percent_of_their_mean_size": 4.2}, "HSE06 against r²SCAN": {"on_each_member's_sign": {"agree": 3, "disagree": 0}, "on_each_pair's_order": {"agree": 2, "disagree": 0, "too_close_to_tell": 1}, "mean_difference": -0.0373, "mean_absolute_difference_as_percent_of_the_mean_size": 7.5, "mean_absolute_difference_in_changes_between_members_as_percent_of_their_mean_size": 19.9}}}, {"quantity": "the electrons' optical mass over that of the undoped host's rigid bands with as many, less one, in %", "methods_and_checks": ["Plane-wave PAW calculations in VASP 6.6.1 (our patched build) of ordered supercells with the undoped lattice, on r²SCAN's structures (with rVV10 in a layered host), with no spin–orbit coupling. Our own script unfolds their bands onto the host's. Between two shapes of cell, for 120 donors and acceptors in r²SCAN, the dopant's effect on the Fermi level differed by a median of 0.006 eV (2% of its depth), and for one in ten by over 0.04 eV (9%). Its effect on the mass differed by under 4% of the mass for nine in ten."], "members": [{"member": "1.39% of the Zn sites (5.9×10²⁰ cm⁻³)", "r²SCAN": 0.0, "TASK": 0.0, "LAK": 0.0}, {"member": "2.08% of the Zn sites (8.8×10²⁰ cm⁻³)", "HSE06": -2.0, "r²SCAN": 0.0, "TASK": 0.0, "LAK": 0.0}, {"member": "2.78% of the Zn sites (1.2×10²¹ cm⁻³)", "HSE06": -2.0, "r²SCAN": 0.0, "TASK": 0.0, "LAK": 0.0}, {"member": "6.25% of the Zn sites (2.6×10²¹ cm⁻³)", "HSE06": -4.0, "r²SCAN": 0.0, "TASK": -1.0, "LAK": 0.0}], "agreement": {"margin": 8.0, "all methods": {"on_each_member's_sign": {"agree": 0, "disagree": 0, "too_close_to_tell": 4}, "on_each_pair's_order": {"agree": 0, "disagree": 0, "too_close_to_tell": 6}}, "TASK against r²SCAN": {"on_each_member's_sign": {"agree": 0, "disagree": 0, "too_close_to_tell": 4}, "on_each_pair's_order": {"agree": 0, "disagree": 0, "too_close_to_tell": 6}, "mean_difference": -0.25, "mean_absolute_difference_as_percent_of_the_mean_size": null, "mean_absolute_difference_in_changes_between_members_as_percent_of_their_mean_size": null}, "LAK against r²SCAN": {"on_each_member's_sign": {"agree": 0, "disagree": 0, "too_close_to_tell": 4}, "on_each_pair's_order": {"agree": 0, "disagree": 0, "too_close_to_tell": 6}, "mean_difference": 0.0, "mean_absolute_difference_as_percent_of_the_mean_size": null, "mean_absolute_difference_in_changes_between_members_as_percent_of_their_mean_size": null}, "HSE06 against r²SCAN": {"on_each_member's_sign": {"agree": 0, "disagree": 0, "too_close_to_tell": 3}, "on_each_pair's_order": {"agree": 0, "disagree": 0, "too_close_to_tell": 3}, "mean_difference": -2.67, "mean_absolute_difference_as_percent_of_the_mean_size": null, "mean_absolute_difference_in_changes_between_members_as_percent_of_their_mean_size": null}}}, {"quantity": "the rise of the vertical absorption edge with electrons, at the undoped lattice, in eV", "methods_and_checks": ["Plane-wave PAW calculations in VASP 6.6.1 (our patched build) of ordered supercells with the undoped lattice, on r²SCAN's structures (with rVV10 in a layered host), with no spin–orbit coupling. Our own script unfolds their bands onto the host's. None of these functionals has the carriers' dynamical screening, which narrows a real doped crystal's gap, and only the hybrid has part of their exchange. The rise of the absorption edge, or of the Fermi level over the valence edge, missed our check: for 10 donors in oxides and GaN, HSE06's was always above the measured one, by a median of 0.24 eV, or 82%, and the meta-GGAs' by 0.23 to 0.29 eV. It had the right order in 39 of the 41 pairs of one lab's samples that differ by over 0.05 eV."], "members": [{"member": "1.39% of the Zn sites (5.9×10²⁰ cm⁻³)", "r²SCAN": 0.928, "TASK": 0.83, "LAK": 0.896}, {"member": "2.08% of the Zn sites (8.8×10²⁰ cm⁻³)", "HSE06": 1.022, "r²SCAN": 1.129, "TASK": 1.024, "LAK": 1.099}, {"member": "2.78% of the Zn sites (1.2×10²¹ cm⁻³)", "HSE06": 1.176, "r²SCAN": 1.287, "TASK": 1.173, "LAK": 1.257}, {"member": "6.25% of the Zn sites (2.6×10²¹ cm⁻³)", "HSE06": 1.672, "r²SCAN": 1.811, "TASK": 1.682, "LAK": 1.788}], "agreement": {"margin": 0.03, "all methods": {"on_each_member's_sign": {"agree": 4, "disagree": 0}, "on_each_pair's_order": {"agree": 6, "disagree": 0}}, "TASK against r²SCAN": {"on_each_member's_sign": {"agree": 4, "disagree": 0}, "on_each_pair's_order": {"agree": 6, "disagree": 0}, "mean_difference": -0.111, "mean_absolute_difference_as_percent_of_the_mean_size": 8.7, "mean_absolute_difference_in_changes_between_members_as_percent_of_their_mean_size": 3.6}, "LAK against r²SCAN": {"on_each_member's_sign": {"agree": 4, "disagree": 0}, "on_each_pair's_order": {"agree": 6, "disagree": 0}, "mean_difference": -0.0287, "mean_absolute_difference_as_percent_of_the_mean_size": 2.2, "mean_absolute_difference_in_changes_between_members_as_percent_of_their_mean_size": 1.0}, "HSE06 against r²SCAN": {"on_each_member's_sign": {"agree": 3, "disagree": 0}, "on_each_pair's_order": {"agree": 3, "disagree": 0}, "mean_difference": -0.119, "mean_absolute_difference_as_percent_of_the_mean_size": 8.4, "mean_absolute_difference_in_changes_between_members_as_percent_of_their_mean_size": 4.7}}}, {"quantity": "the lattice's mean linear strain over the dopants' density, in Å³", "methods_and_checks": ["r²SCAN in VASP 6.6.1 (our patched build): the stress of an ordered supercell, relaxed at the undoped lattice, over the host's stiffness. Against measured lattices, for 17 dopants in Si, Ge, diamond, GaAs, GaSb and two oxides, the median error in the strain over the dopants' density was 0.25 Å³, or 9%, with every sign right, which passed our check. In those oxides, Nb's in SrTiO₃ was 1% too large, and Sn's in In₂O₃ 37% too small. It has no layered host."], "members": [{"member": "1.39% of the Zn sites (5.9×10²⁰ cm⁻³)", "r²SCAN": 0.9}, {"member": "2.08% of the Zn sites (8.8×10²⁰ cm⁻³)", "r²SCAN": 0.89}, {"member": "2.78% of the Zn sites (1.2×10²¹ cm⁻³)", "r²SCAN": 0.89}, {"member": "6.25% of the Zn sites (2.6×10²¹ cm⁻³)", "r²SCAN": 0.92}]}]}